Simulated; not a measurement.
{"material": "CoSi₂ on CdS(0001)", "family": "semiconductors under one contact", "design": {"semiconductor": "CdS", "face": "(0001)", "contact": "CoSi2"}, "name": "CoSi₂ on CdS(0001)", "semiconductor": "CdS", "semiconductor_face": "(0001)", "contact": "CoSi2", "contact_structure": "fluorite type", "contact_space_group": "Fm-3m", "spin": "none, so any magnetic order is left out", "terminating_element": null, "segregated_element": null, "method": "Periodic cells of alternating semiconductor and contact, each with two interfaces and its own orientation of the contact, which takes the strain. The learned potential PET-MAD chose each cell's endings and arrangement. Our DFT code then relaxed all but the semiconductor's middle in r²SCAN (PAW, 480 eV). A barrier joins r²SCAN's Fermi level to the bulk's HSE06 band edges through the electrostatic potential in that middle, with spin–orbit coupling in the valence edge. It is the named face's, and the interface energy is the mean of that face's and the opposite one's. The interface energy is against the bulk semiconductor and the strained contact, whose strain energy is the learned potential's, at the chemical potentials given, which are in the middle of any range that is left free, and against the pure element for any added atoms. That with no reservoir has each cell at the potentials that favour it least, of those that the two crystals allow. A relaxation has settled once its forces are under 0.12 eV/Å and the next step promises under 0.03 eV, or once they are under 0.35 eV/Å and two steps have gained under 0.03 eV.", "check_against_measurements": {"summary": "The calculated electron barriers were compared with 84 published values, for cleanly laid metals and a few silicides on 16 semiconductors, and their difference between two semiconductors under one contact was 0.42 eV off (root mean square), or 0.38 eV without two partly finished cases. Diamond, SiC, GaN and ZnO were then set aside, as their barriers had been 0.6 to 1.2 eV off in separate checks of changing the contact, and on the other eleven it was 0.30 eV off, against 0.58 eV for predicting none, with barriers that were 0.16 eV too low on average, and nearly 0.4 eV on ZnS, ZnTe and CdTe. The difference between two contacts on one III–V crystal was worse than predicting none, and so was that between two nitrides or other such compounds on Si or Ge. On Ge, counting a later comparison, six of the seven contacts that were calculated under 0.35 eV measure 0.49 to 0.60. The ordered alloys, InAs, GaSb, AlSb, AlP, BP, BAs, BeTe, CdSe, the polar faces of CdS, compound contacts on any of these but Si and Ge, hole barriers, interface energies and the effect of changing the face are unchecked.", "properties": {"electron barrier": {"bar": "missed, with an error in a change of 0.42 eV, against a bar of 0.40 and 1.50 for predicting no change, once two partly finished cases are counted", "least_change_taken_as_resolved": "0.45 eV"}}, "failed": {"a barrier's change between two contacts on one III–V crystal": "an error in a change of 0.22 eV, against a bar of 0.40 and 0.17 for predicting no change", "a barrier's change between two nitrides or other such compounds on Si or Ge": "an error in a change of 0.36 eV, against a bar of 0.40 and 0.26 for predicting no change"}}, "notes": ["on this polar face the barrier is rough, as the potential's slope in the semiconductor's middle is followed in a straight line to the face", "every interface is clean and at 0 K; the search lets the outer 3 to 4 Å of each crystal mix, which for a reactive metal can take up most or all of the contact, as that may be only 11 Å thick", "the search is short and can miss the lowest arrangement, and the barriers have no image lowering or band bending", "the k-mesh is shifted to leave out the zone's centre, so states at a band's very edge aren't sampled; a negative barrier means that the Fermi level lies in the band, and its size is rough", "VASP supplied the band edges' small steps from the k-mesh to the true extrema, and the spin–orbit shift", "the search could add or remove outer atoms, so the element that meets the contact needn't be the one that usually ends this face"], "caution": "Some of these results are doubtful; see the notes after them.", "electron_barrier_eV": 0.51, "hole_barrier_eV": 1.66, "hse06_band_gap_eV": 2.16, "interface_energy_J_per_m2": 1.51, "interface_energy_with_no_reservoir_J_per_m2": 2.23, "values_are": "means over the cells", "cells_without_a_result": 0, "barrier_standard_error_eV": 0.14, "barrier_standard_error_is": "from these cells' scatter", "chemical_potentials_against_the_elements_eV": {"Cd": -0.81, "S": -0.81, "Co": -0.62, "Si": -0.31}, "cells": [{"contact_face": "(111)", "contact_strains_percent": [-2.1, -2.1], "area_angstrom2": 105.4, "formula": "Cd48Co45S57Si80", "electron_barrier_eV": 0.79, "hole_barrier_eV": 1.38, "interface_energy_J_per_m2": 1.5, "rough_electron_barrier_at_the_opposite_face_eV": 0.07, "k_mesh": [4, 4, 1], "largest_force_eV_per_angstrom": 0.078, "relaxation_settled": true, "thickest_mixed_layer_angstrom": 0.0, "contact_atoms": 125, "contact_atoms_over_3.6_angstrom_from_the_semiconductors": 83, "structure_from_the_learned_potential": {"lattice_angstrom": [[-2.085, 10.835, 0.0], [-8.341, -7.223, 0.0], [-2.003, 3.239, 39.206]], "species": ["Si", "Si", "Si", "Si", "Si", "Si", "Si", "Si", "Si", "Si", "Si", "Si", "Si", "Si", "Si", "Si", "Si", "Si", "Co", "Co", "Co", "Co", "Co", "Co", "Co", "Co", "Co", "Si", "Si", "Si", "Si", "Si", "Si", "Si", "S", "S", "S", "S", "S", "S", "S", "Cd", "Cd", "Cd", "Cd", "Cd", "Cd", "S", "S", "S", "S", "S", "S", "S", "Cd", "Cd", "Cd", "Cd", "Cd", "Cd", "Cd", "S", "S", "S", "S", "S", "S", "S", "Cd", "Cd", "Cd", "Cd", "Cd", "Cd", "Cd", "S", "S", "S", "S", "S", "S", "S", "Cd", "Cd", "Cd", "Cd", "Cd", "Cd", "Cd", "S", "S", "S", "S", "S", "S", "S", "Cd", "Cd", "Cd", "Cd", "Cd", "Cd", "Cd", "S", "S", "S", "S", "S", "S", "S", "Cd", "Cd", "Cd", "Cd", "Cd", "Cd", "Cd", "S", "S", "S", "S", "S", "S", "S", "Cd", "Cd", "Cd", "Cd", "Cd", "Cd", "Cd", "S", "S", "S", "S", "S", "S", "S", "S", "Si", "Co", "Co", "Co", "Co", "Co", "Co", "Co", "Co", "Co", "Si", "Si", "Si", "Si", "Si", "Si", "Si", "Si", "Si", "Si", "Si", "Si", "Si", "Si", "Si", "Si", "Si", "Si", "Co", "Co", "Co", "Co", "Co", "Co", "Co", "Co", "Co", "Si", "Si", "Si", "Si", "Si", "Si", "Si", "Si", "Si", "Si", "Si", "Si", "Si", "Si", "Si", "Si", "Si", "Si", "Co", "Co", "Co", "Co", "Co", "Co", "Co", "Co", "Co", "Si", "Si", "Si", "Si", "Si", "Si", "Si", "Si", "Si", "Si", "Si", "Si", "Si", "Si", "Si", "Si", "Si", "Si", "Co", "Co", "Co", "Co", "Co", "Co", "Co", "Co", "Co"], "cartesian_positions_angstrom": [[-2.927, 3.551, -16.847], [-8.57, -1.281, -16.816], [-3.718, 7.163, -16.825], [-5.799, 1.166, -16.764], [-5.072, -2.437, -16.778], [-7.842, -4.858, -16.822], [-2.277, -0.028, -16.805], [-9.304, 2.363, -16.771], [-6.469, 4.74, -16.76], [-1.538, 1.924, -15.481], [-2.332, 5.588, -15.387], [-5.809, 6.752, -15.35], [-3.044, 9.17, -15.365], [-7.18, -2.863, -15.34], [-4.968, 3.176, -15.304], [-7.959, 0.752, -15.273], [-4.338, -0.387, -15.257], [-8.632, 4.39, -15.265], [-2.762, 3.534, -14.51], [-8.604, -1.365, -14.497], [-3.773, 7.129, -14.474], [-9.382, 2.307, -14.421], [-5.033, -2.414, -14.421], [-7.936, -4.79, -14.453], [-5.825, 1.192, -14.398], [-6.378, 4.736, -14.397], [-2.209, 0.04, -14.418], [-6.545, -0.849, -13.95], [-7.237, 2.814, -13.911], [-5.758, -4.465, -13.916], [-2.924, -2.049, -13.896], [-3.644, 1.64, -13.841], [-4.213, 5.056, -13.817], [-1.735, 7.494, -13.828], [-9.158, -1.03, -12.318], [-8.566, -4.663, -12.297], [-8.658, 2.59, -12.269], [-5.623, -1.893, -12.261], [-5.244, 1.729, -12.238], [-2.136, -0.728, -12.265], [-6.78, 5.49, -12.229], [-2.436, 3.958, -11.823], [-4.358, 6.871, -11.777], [-8.384, -6.847, -11.157], [-7.637, 0.621, -11.053], [-6.662, -3.851, -10.98], [-4.184, -0.189, -10.953], [-4.191, 7.172, -9.227], [-2.174, 3.671, -9.188], [-6.235, 3.596, -9.112], [-0.023, 0.009, -8.726], [-8.307, 0.077, -8.731], [-6.273, -3.682, -8.598], [-4.135, -0.004, -8.551], [-2.139, 6.003, -8.105], [-6.161, 5.859, -8.063], [-4.237, 2.561, -8.047], [-2.043, -1.388, -8.033], [-8.565, -4.754, -8.014], [-8.193, 2.576, -7.994], [-6.287, -1.227, -7.985], [-8.341, -4.816, -5.5], [-2.085, 6.019, -5.5], [-6.256, -1.204, -5.5], [-8.341, 2.408, -5.5], [-2.085, -1.204, -5.5], [-4.17, 2.408, -5.5], [-6.256, 6.019, -5.5], [-6.256, -3.612, -4.666], [-8.341, 0.0, -4.666], [-4.17, 0.0, -4.666], [-6.256, 3.612, -4.666], [0.0, 0.0, -4.666], [-2.085, 3.612, -4.666], [-4.17, 7.223, -4.666], [-6.256, -3.612, -2.112], [-8.341, 0.0, -2.112], [-4.17, 0.0, -2.112], [-6.256, 3.612, -2.112], [0.0, 0.0, -2.112], [-2.085, 3.612, -2.112], [-4.17, 7.223, -2.112], [-8.341, -4.816, -1.277], [-2.085, 6.019, -1.277], [-6.256, -1.204, -1.277], [-8.341, 2.408, -1.277], [-2.085, -1.204, -1.277], [-4.17, 2.408, -1.277], [-6.256, 6.019, -1.277], [-8.341, -4.816, 1.277], [-2.085, 6.019, 1.277], [-6.256, -1.204, 1.277], [-8.341, 2.408, 1.277], [-2.085, -1.204, 1.277], [-4.17, 2.408, 1.277], [-6.256, 6.019, 1.277], [-6.256, -3.612, 2.112], [-8.341, 0.0, 2.112], [-4.17, 0.0, 2.112], [-6.256, 3.612, 2.112], [0.0, 0.0, 2.112], [-2.085, 3.612, 2.112], [-4.17, 7.223, 2.112], [-6.256, -3.612, 4.666], [-8.341, 0.0, 4.666], [-4.17, 0.0, 4.666], [-6.256, 3.612, 4.666], [0.0, 0.0, 4.666], [-2.085, 3.612, 4.666], [-4.17, 7.223, 4.666], [-8.341, -4.816, 5.5], [-2.085, 6.019, 5.5], [-6.256, -1.204, 5.5], [-8.341, 2.408, 5.5], [-2.085, -1.204, 5.5], [-4.17, 2.408, 5.5], [-6.256, 6.019, 5.5], [-2.067, 6.029, 8.032], [-4.218, 2.426, 8.034], [-8.363, -4.87, 8.036], [-6.232, 6.036, 8.057], [-6.272, -1.248, 8.058], [-2.09, -1.153, 8.067], [-8.357, 2.402, 8.15], [-2.097, 3.606, 8.693], [-4.218, 0.003, 8.835], [-4.156, 7.277, 8.819], [-6.262, -3.663, 8.846], [-8.348, -0.036, 8.937], [-6.255, 3.623, 8.938], [-0.005, 0.026, 9.067], [-4.946, 1.056, 11.27], [-3.042, 7.219, 11.277], [-2.21, 3.593, 11.291], [-7.0, -4.728, 11.273], [-7.833, -1.212, 11.305], [-5.665, 4.725, 11.312], [-4.31, -2.429, 11.298], [-1.516, 0.037, 11.33], [-8.478, 2.388, 11.529], [-7.759, -6.747, 12.091], [-9.263, 0.357, 12.126], [-6.324, 2.707, 12.133], [-3.598, 5.187, 12.242], [-8.479, -3.234, 12.237], [-7.019, 6.362, 12.234], [-2.227, -1.954, 12.242], [-2.917, 1.607, 12.25], [-5.749, -0.864, 12.244], [-7.734, 4.338, 13.013], [-2.198, 9.275, 13.015], [-7.152, 0.761, 13.027], [-6.368, -2.883, 13.092], [-3.663, -0.403, 13.098], [-4.962, 6.839, 13.092], [-0.855, 2.022, 13.116], [-1.536, 5.553, 13.12], [-4.266, 3.201, 13.132], [-9.843, 4.029, 14.466], [-9.211, 0.38, 14.476], [-6.37, 2.751, 14.485], [-7.053, 6.382, 14.518], [-4.304, 8.842, 14.526], [-5.722, -0.84, 14.529], [-8.464, -3.228, 14.54], [-3.612, 5.201, 14.547], [-2.912, 1.583, 14.552], [-7.76, 4.366, 15.304], [-2.204, 9.253, 15.304], [-7.128, 0.77, 15.319], [-3.64, -0.411, 15.372], [-6.38, -2.866, 15.364], [-4.979, 6.824, 15.364], [-0.817, 1.981, 15.363], [-1.522, 5.6, 15.366], [-4.312, 3.19, 15.379], [-5.039, 1.183, 16.17], [-7.77, -1.245, 16.166], [-4.304, -2.428, 16.172], [-2.214, 3.586, 16.171], [-7.063, -4.867, 16.176], [-5.692, 4.81, 16.165], [-1.537, -0.019, 16.166], [-8.472, 2.389, 16.175], [-2.894, 7.238, 16.151], [-6.39, -2.849, 17.669], [-0.808, 1.978, 17.667], [-7.77, 4.385, 17.637], [-3.623, -0.416, 17.678], [-2.209, 9.233, 17.638], [-7.11, 0.773, 17.649], [-4.99, 6.809, 17.669], [-1.525, 5.598, 17.665], [-4.304, 3.188, 17.679], [-7.067, -4.86, 18.496], [-1.524, -0.017, 18.467], [-8.473, 2.4, 18.49], [-4.315, -2.433, 18.474], [-2.897, 7.231, 18.446], [-7.784, -1.245, 18.467], [-5.705, 4.799, 18.465], [-2.199, 3.575, 18.461], [-5.037, 1.186, 18.475], [-5.705, -0.83, 19.288], [-8.46, -3.252, 19.308], [-7.076, 6.399, 19.314], [-2.934, 1.579, 19.272], [-9.872, 3.989, 19.324], [-6.394, 2.803, 19.32], [-4.308, 8.812, 19.266], [-9.153, 0.383, 19.283], [-3.594, 5.203, 19.224], [-7.062, -4.846, 20.807], [-1.531, -0.01, 20.768], [-8.47, 2.408, 20.804], [-4.32, -2.427, 20.766], [-2.896, 7.221, 20.743], [-7.789, -1.246, 20.763], [-5.68, 4.799, 20.763], [-2.194, 3.562, 20.753], [-5.037, 1.178, 20.771], [-9.891, 3.998, 21.668], [-4.321, 8.818, 21.558], [-9.144, 0.38, 21.596], [-7.047, 6.4, 21.649], [-3.573, 5.185, 21.495], [-8.464, -3.249, 21.65], [-6.377, 2.817, 21.671], [-2.955, 1.573, 21.58], [-5.732, -0.836, 21.601]]}, "structure_relaxed_in_r2scan": {"lattice_angstrom": [[-2.085, 10.835, 0.0], [-8.341, -7.223, 0.0], [-2.0, 3.24, 39.239]], "species": ["Si", "Si", "Si", "Si", "Si", "Si", "Si", "Si", "Si", "Si", "Si", "Si", "Si", "Si", "Si", "Si", "Si", "Si", "Co", "Co", "Co", "Co", "Co", "Co", "Co", "Co", "Co", "Si", "Si", "Si", "Si", "Si", "Si", "Si", "S", "S", "S", "S", "S", "S", "S", "Cd", "Cd", "Cd", "Cd", "Cd", "Cd", "S", "S", "S", "S", "S", "S", "S", "Cd", "Cd", "Cd", "Cd", "Cd", "Cd", "Cd", "S", "S", "S", "S", "S", "S", "S", "Cd", "Cd", "Cd", "Cd", "Cd", "Cd", "Cd", "S", "S", "S", "S", "S", "S", "S", "Cd", "Cd", "Cd", "Cd", "Cd", "Cd", "Cd", "S", "S", "S", "S", "S", "S", "S", "Cd", "Cd", "Cd", "Cd", "Cd", "Cd", "Cd", "S", "S", "S", "S", "S", "S", "S", "Cd", "Cd", "Cd", "Cd", "Cd", "Cd", "Cd", "S", "S", "S", "S", "S", "S", "S", "Cd", "Cd", "Cd", "Cd", "Cd", "Cd", "Cd", "S", "S", "S", "S", "S", "S", "S", "S", "Si", "Co", "Co", "Co", "Co", "Co", "Co", "Co", "Co", "Co", "Si", "Si", "Si", "Si", "Si", "Si", "Si", "Si", "Si", "Si", "Si", "Si", "Si", "Si", "Si", "Si", "Si", "Si", "Co", "Co", "Co", "Co", "Co", "Co", "Co", "Co", "Co", "Si", "Si", "Si", "Si", "Si", "Si", "Si", "Si", "Si", "Si", "Si", "Si", "Si", "Si", "Si", "Si", "Si", "Si", "Co", "Co", "Co", "Co", "Co", "Co", "Co", "Co", "Co", "Si", "Si", "Si", "Si", "Si", "Si", "Si", "Si", "Si", "Si", "Si", "Si", "Si", "Si", "Si", "Si", "Si", "Si", "Co", "Co", "Co", "Co", "Co", "Co", "Co", "Co", "Co"], "cartesian_positions_angstrom": [[-2.959, 3.544, -16.867], [-8.571, -1.277, -16.817], [-3.714, 7.152, -16.841], [-5.802, 1.16, -16.76], [-5.095, -2.434, -16.772], [-7.846, -4.87, -16.817], [-2.288, -0.047, -16.822], [-9.282, 2.36, -16.789], [-6.479, 4.741, -16.762], [-1.546, 1.92, -15.486], [-2.334, 5.583, -15.413], [-5.826, 6.755, -15.372], [-3.041, 9.149, -15.391], [-7.199, -2.885, -15.334], [-4.976, 3.171, -15.32], [-7.964, 0.746, -15.288], [-4.331, -0.397, -15.271], [-8.622, 4.381, -15.289], [-2.771, 3.527, -14.527], [-8.628, -1.362, -14.5], [-3.782, 7.124, -14.514], [-9.392, 2.327, -14.434], [-5.036, -2.426, -14.42], [-7.95, -4.833, -14.436], [-5.832, 1.174, -14.402], [-6.373, 4.731, -14.408], [-2.165, 0.031, -14.4], [-6.56, -0.867, -13.964], [-7.232, 2.81, -13.927], [-5.766, -4.482, -13.934], [-2.932, -2.05, -13.92], [-3.662, 1.621, -13.87], [-4.218, 5.051, -13.842], [-1.742, 7.5, -13.848], [-9.202, -0.992, -12.294], [-8.569, -4.656, -12.264], [-8.648, 2.582, -12.28], [-5.678, -1.845, -12.22], [-5.18, 1.766, -12.208], [-2.121, -0.731, -12.249], [-6.812, 5.514, -12.218], [-2.434, 3.934, -11.883], [-4.338, 6.918, -11.828], [-8.369, -6.858, -11.17], [-7.595, 0.596, -11.107], [-6.635, -3.866, -10.979], [-4.178, -0.182, -10.966], [-4.183, 7.18, -9.216], [-2.169, 3.673, -9.177], [-6.232, 3.606, -9.103], [-0.008, 0.01, -8.721], [-8.284, 0.084, -8.757], [-6.272, -3.672, -8.584], [-4.122, 0.008, -8.551], [-2.12, 6.013, -8.129], [-6.155, 5.881, -8.076], [-4.226, 2.566, -8.058], [-2.035, -1.378, -8.043], [-8.561, -4.754, -8.024], [-8.189, 2.562, -8.003], [-6.27, -1.215, -7.99], [-8.341, -4.816, -5.5], [-2.085, 6.019, -5.5], [-6.256, -1.204, -5.5], [-8.341, 2.408, -5.5], [-2.085, -1.204, -5.5], [-4.17, 2.408, -5.5], [-6.256, 6.019, -5.5], [-6.256, -3.612, -4.666], [-8.341, 0.0, -4.666], [-4.17, 0.0, -4.666], [-6.256, 3.612, -4.666], [0.0, 0.0, -4.666], [-2.085, 3.612, -4.666], [-4.17, 7.223, -4.666], [-6.256, -3.612, -2.112], [-8.341, 0.0, -2.112], [-4.17, 0.0, -2.112], [-6.256, 3.612, -2.112], [0.0, 0.0, -2.112], [-2.085, 3.612, -2.112], [-4.17, 7.223, -2.112], [-8.341, -4.816, -1.277], [-2.085, 6.019, -1.277], [-6.256, -1.204, -1.277], [-8.341, 2.408, -1.277], [-2.085, -1.204, -1.277], [-4.17, 2.408, -1.277], [-6.256, 6.019, -1.277], [-8.341, -4.816, 1.277], [-2.085, 6.019, 1.277], [-6.256, -1.204, 1.277], [-8.341, 2.408, 1.277], [-2.085, -1.204, 1.277], [-4.17, 2.408, 1.277], [-6.256, 6.019, 1.277], [-6.256, -3.612, 2.112], [-8.341, 0.0, 2.112], [-4.17, 0.0, 2.112], [-6.256, 3.612, 2.112], [0.0, 0.0, 2.112], [-2.085, 3.612, 2.112], [-4.17, 7.223, 2.112], [-6.256, -3.612, 4.666], [-8.341, 0.0, 4.666], [-4.17, 0.0, 4.666], [-6.256, 3.612, 4.666], [0.0, 0.0, 4.666], [-2.085, 3.612, 4.666], [-4.17, 7.223, 4.666], [-8.341, -4.816, 5.5], [-2.085, 6.019, 5.5], [-6.256, -1.204, 5.5], [-8.341, 2.408, 5.5], [-2.085, -1.204, 5.5], [-4.17, 2.408, 5.5], [-6.256, 6.019, 5.5], [-2.067, 6.037, 8.005], [-4.217, 2.416, 8.007], [-8.349, -4.871, 8.011], [-6.244, 6.032, 8.038], [-6.264, -1.238, 8.037], [-2.085, -1.162, 8.049], [-8.351, 2.403, 8.12], [-2.091, 3.605, 8.695], [-4.197, -0.006, 8.885], [-4.173, 7.258, 8.851], [-6.262, -3.637, 8.889], [-8.349, -0.03, 8.952], [-6.247, 3.616, 8.958], [0.004, 0.019, 9.077], [-4.966, 1.062, 11.227], [-3.025, 7.242, 11.237], [-2.212, 3.599, 11.242], [-6.991, -4.743, 11.236], [-7.836, -1.222, 11.276], [-5.654, 4.734, 11.302], [-4.305, -2.426, 11.24], [-1.517, 0.044, 11.324], [-8.473, 2.39, 11.595], [-7.772, -6.755, 12.115], [-9.234, 0.351, 12.148], [-6.324, 2.737, 12.153], [-3.572, 5.209, 12.259], [-8.484, -3.26, 12.253], [-7.019, 6.368, 12.253], [-2.224, -1.948, 12.249], [-2.942, 1.63, 12.265], [-5.75, -0.859, 12.257], [-7.737, 4.369, 13.05], [-2.212, 9.256, 13.046], [-7.124, 0.758, 13.057], [-6.374, -2.877, 13.106], [-3.662, -0.399, 13.109], [-4.959, 6.84, 13.106], [-0.877, 2.022, 13.137], [-1.521, 5.544, 13.139], [-4.257, 3.228, 13.15], [-9.853, 4.02, 14.47], [-9.192, 0.378, 14.487], [-6.377, 2.762, 14.487], [-7.055, 6.394, 14.51], [-4.316, 8.838, 14.512], [-5.712, -0.846, 14.515], [-8.455, -3.237, 14.533], [-3.607, 5.214, 14.54], [-2.928, 1.577, 14.544], [-7.765, 4.381, 15.337], [-2.206, 9.246, 15.33], [-7.104, 0.782, 15.348], [-3.636, -0.418, 15.396], [-6.372, -2.85, 15.391], [-4.985, 6.832, 15.39], [-0.821, 1.98, 15.384], [-1.507, 5.605, 15.384], [-4.32, 3.204, 15.398], [-5.022, 1.194, 16.184], [-7.764, -1.229, 16.181], [-4.304, -2.423, 16.191], [-2.218, 3.596, 16.168], [-7.072, -4.853, 16.186], [-5.695, 4.82, 16.183], [-1.536, -0.017, 16.174], [-8.47, 2.397, 16.182], [-2.89, 7.232, 16.156], [-6.398, -2.849, 17.687], [-0.822, 1.972, 17.675], [-7.78, 4.386, 17.664], [-3.617, -0.422, 17.691], [-2.211, 9.218, 17.658], [-7.099, 0.772, 17.673], [-4.991, 6.799, 17.684], [-1.522, 5.581, 17.673], [-4.304, 3.181, 17.688], [-7.084, -4.852, 18.502], [-1.518, -0.018, 18.478], [-8.469, 2.395, 18.495], [-4.313, -2.436, 18.498], [-2.892, 7.215, 18.455], [-7.783, -1.234, 18.484], [-5.698, 4.795, 18.487], [-2.206, 3.578, 18.469], [-5.016, 1.188, 18.498], [-5.702, -0.82, 19.305], [-8.466, -3.236, 19.319], [-7.085, 6.396, 19.329], [-2.92, 1.582, 19.285], [-9.864, 3.988, 19.336], [-6.392, 2.8, 19.335], [-4.301, 8.812, 19.279], [-9.156, 0.395, 19.308], [-3.597, 5.208, 19.254], [-7.08, -4.857, 20.812], [-1.526, -0.03, 20.779], [-8.477, 2.386, 20.815], [-4.326, -2.438, 20.786], [-2.906, 7.195, 20.75], [-7.798, -1.244, 20.772], [-5.691, 4.787, 20.788], [-2.2, 3.561, 20.76], [-5.028, 1.176, 20.794], [-9.882, 3.984, 21.679], [-4.309, 8.797, 21.566], [-9.165, 0.366, 21.629], [-7.079, 6.39, 21.655], [-3.576, 5.171, 21.542], [-8.469, -3.243, 21.657], [-6.392, 2.804, 21.678], [-2.928, 1.569, 21.593], [-5.74, -0.833, 21.619]]}}, {"contact_face": "(311)", "contact_strains_percent": [0.4, -3.9], "area_angstrom2": 90.4, "formula": "Cd42Co33S50Si58", "electron_barrier_eV": 0.29, "hole_barrier_eV": 1.88, "interface_energy_J_per_m2": 1.53, "rough_electron_barrier_at_the_opposite_face_eV": 0.71, "k_mesh": [4, 2, 1], "largest_force_eV_per_angstrom": 0.111, "relaxation_settled": true, "thickest_mixed_layer_angstrom": 0.0, "contact_atoms": 91, "contact_atoms_over_3.6_angstrom_from_the_semiconductors": 59, "structure_from_the_learned_potential": {"lattice_angstrom": [[0.0, 7.223, 0.0], [-12.511, 0.0, 0.0], [2.038, 1.873, 38.088]], "species": ["Co", "Co", "Co", "Co", "Si", "Si", "Si", "Si", "Si", "Si", "Si", "Si", "Co", "Co", "Co", "Co", "Si", "Si", "Si", "Si", "Co", "Si", "Si", "Si", "Si", "Co", "Co", "Co", "Co", "S", "Cd", "S", "S", "S", "S", "S", "S", "Cd", "Cd", "Cd", "Cd", "Cd", "S", "S", "S", "S", "S", "S", "Cd", "Cd", "Cd", "Cd", "Cd", "Cd", "S", "S", "S", "S", "S", "S", "Cd", "Cd", "Cd", "Cd", "Cd", "Cd", "S", "S", "S", "S", "S", "S", "Cd", "Cd", "Cd", "Cd", "Cd", "Cd", "S", "S", "S", "S", "S", "S", "Cd", "Cd", "Cd", "Cd", "Cd", "Cd", "S", "S", "S", "S", "S", "S", "Cd", "Cd", "Cd", "Cd", "Cd", "Cd", "S", "S", "S", "S", "S", "S", "Cd", "Cd", "Cd", "Cd", "Cd", "Cd", "S", "S", "S", "S", "S", "S", "S", "Si", "Si", "Co", "Co", "Co", "Co", "Si", "Si", "Si", "Si", "Si", "Si", "Si", "Si", "Co", "Co", "Co", "Co", "Si", "Si", "Si", "Si", "Si", "Si", "Si", "Si", "Co", "Co", "Co", "Co", "Si", "Si", "Si", "Si", "Si", "Si", "Si", "Si", "Co", "Co", "Co", "Co", "Si", "Si", "Si", "Si", "Si", "Si", "Si", "Si", "Co", "Co", "Co", "Co", "Si", "Si", "Si", "Si", "Si", "Si", "Si", "Si"], "cartesian_positions_angstrom": [[-11.75, 4.575, -17.274], [-11.71, 0.85, -17.209], [-5.505, 2.696, -17.164], [-5.44, 6.314, -17.14], [-3.167, 6.338, -16.947], [-9.502, 4.536, -16.882], [-3.196, 2.697, -16.83], [-9.45, 0.912, -16.784], [-11.15, 2.729, -16.074], [-4.909, 0.992, -15.877], [-4.846, 4.401, -15.892], [-11.065, 6.312, -15.867], [-8.808, 6.288, -15.574], [-2.585, 4.564, -15.61], [-2.609, 0.856, -15.531], [-8.891, 2.808, -15.5], [-6.619, 6.272, -15.209], [-0.296, 0.831, -15.211], [-0.272, 4.544, -15.217], [-6.589, 2.683, -15.057], [-4.3, 6.329, -14.796], [-1.854, 2.738, -14.615], [-8.305, 0.893, -14.398], [-8.126, 4.548, -14.354], [-1.913, 6.264, -14.376], [-12.195, 2.65, -14.076], [-12.186, 6.299, -13.915], [-6.139, 0.742, -13.8], [-5.832, 4.565, -13.805], [-9.99, 2.358, -13.598], [-3.309, 1.107, -12.935], [-5.051, 6.375, -12.709], [-4.343, 3.259, -12.311], [-7.667, 4.541, -12.25], [-10.583, 6.398, -12.28], [-1.563, 6.381, -12.2], [-0.224, 2.786, -11.916], [-8.015, 7.138, -11.708], [-10.554, 4.062, -11.391], [-6.43, 2.319, -11.229], [-2.299, 4.134, -11.13], [-12.163, 0.554, -10.945], [-4.242, 0.019, -9.136], [-8.299, 7.182, -9.093], [-6.309, 3.502, -8.926], [-10.369, 3.616, -8.909], [-2.172, 3.709, -8.693], [-12.508, 0.054, -8.57], [-6.184, 5.997, -8.12], [-4.241, 2.283, -8.049], [-10.331, 6.025, -8.044], [-0.014, 2.564, -8.026], [-8.339, 2.308, -8.031], [-2.283, 6.19, -8.02], [-10.426, 6.019, -5.5], [-12.511, 2.408, -5.5], [-6.256, 6.019, -5.5], [-8.341, 2.408, -5.5], [-2.085, 6.019, -5.5], [-4.17, 2.408, -5.5], [-8.341, 0.0, -4.666], [-10.426, 3.612, -4.666], [-4.17, 0.0, -4.666], [-6.256, 3.612, -4.666], [0.0, 0.0, -4.666], [-2.085, 3.612, -4.666], [-8.341, 0.0, -2.112], [-10.426, 3.612, -2.112], [-4.17, 0.0, -2.112], [-6.256, 3.612, -2.112], [0.0, 0.0, -2.112], [-2.085, 3.612, -2.112], [-10.426, 6.019, -1.277], [-12.511, 2.408, -1.277], [-6.256, 6.019, -1.277], [-8.341, 2.408, -1.277], [-2.085, 6.019, -1.277], [-4.17, 2.408, -1.277], [-10.426, 6.019, 1.277], [-12.511, 2.408, 1.277], [-6.256, 6.019, 1.277], [-8.341, 2.408, 1.277], [-2.085, 6.019, 1.277], [-4.17, 2.408, 1.277], [-8.341, 0.0, 2.112], [-10.426, 3.612, 2.112], [-4.17, 0.0, 2.112], [-6.256, 3.612, 2.112], [0.0, 0.0, 2.112], [-2.085, 3.612, 2.112], [-8.341, 0.0, 4.666], [-10.426, 3.612, 4.666], [-4.17, 0.0, 4.666], [-6.256, 3.612, 4.666], [0.0, 0.0, 4.666], [-2.085, 3.612, 4.666], [-10.426, 6.019, 5.5], [-12.511, 2.408, 5.5], [-6.256, 6.019, 5.5], [-8.341, 2.408, 5.5], [-2.085, 6.019, 5.5], [-4.17, 2.408, 5.5], [-10.452, 5.899, 7.992], [-2.117, 5.998, 8.032], [-8.257, 2.347, 8.049], [-4.21, 2.425, 8.085], [-6.357, 6.094, 8.092], [-12.448, 2.331, 8.102], [-2.058, 3.577, 8.676], [-12.478, 7.113, 8.812], [-4.231, 0.045, 8.888], [-8.506, 7.183, 9.001], [-6.275, 3.685, 8.893], [-10.324, 3.449, 8.951], [-9.823, 1.112, 11.068], [-3.844, 6.033, 11.102], [-9.997, 4.834, 11.08], [-1.889, 2.604, 11.267], [-0.22, 6.558, 11.383], [-6.469, 4.249, 11.438], [-6.207, 1.068, 11.54], [-7.51, 2.607, 12.366], [-1.254, 0.914, 12.429], [-11.503, 0.833, 12.595], [-11.658, 4.859, 12.656], [-5.496, 6.42, 12.711], [-5.256, 2.79, 12.763], [-3.191, 6.338, 13.101], [-9.38, 4.629, 13.096], [-3.045, 2.848, 13.177], [-9.304, 0.907, 13.166], [-11.03, 2.821, 13.791], [-4.71, 0.966, 13.958], [-4.735, 4.61, 13.986], [-10.924, 6.401, 14.062], [-8.683, 2.794, 14.184], [-2.429, 0.878, 14.247], [-8.678, 6.361, 14.345], [-2.47, 4.656, 14.391], [-0.204, 4.63, 14.648], [-0.125, 0.965, 14.674], [-6.44, 6.388, 14.752], [-6.403, 2.793, 14.719], [-1.824, 2.773, 15.536], [-8.045, 0.991, 15.571], [-8.045, 4.562, 15.61], [-1.765, 6.401, 15.677], [-5.79, 1.003, 15.975], [-5.799, 4.56, 16.014], [-12.064, 2.787, 15.868], [-12.022, 6.418, 16.012], [-9.754, 6.386, 16.367], [-9.808, 2.79, 16.234], [-3.526, 0.964, 16.326], [-3.538, 4.598, 16.372], [-5.179, 2.779, 17.282], [-5.194, 6.398, 17.226], [-11.452, 4.57, 17.208], [-11.423, 1.016, 17.202], [-2.915, 2.766, 17.592], [-2.928, 6.404, 17.65], [-9.184, 4.54, 17.596], [-9.155, 1.025, 17.55], [-6.898, 0.993, 17.991], [-6.916, 4.573, 18.007], [-0.655, 2.791, 17.906], [-0.646, 6.39, 18.012], [-2.326, 4.574, 18.886], [-2.316, 0.984, 18.887], [-8.576, 6.401, 18.812], [-8.536, 2.775, 18.895], [-0.051, 4.554, 19.251], [-0.04, 1.019, 19.202], [-6.306, 6.396, 19.242], [-6.283, 2.785, 19.31], [-4.021, 2.758, 19.635], [-4.041, 6.393, 19.649], [-10.285, 4.571, 19.618], [-10.297, 0.993, 19.538], [-11.96, 6.402, 20.475], [-11.932, 2.776, 20.543], [-5.681, 0.961, 20.521], [-5.718, 4.608, 20.575]]}, "structure_relaxed_in_r2scan": {"lattice_angstrom": [[0.0, 7.223, 0.0], [-12.511, 0.0, 0.0], [2.051, 1.882, 38.08]], "species": ["Co", "Co", "Co", "Co", "Si", "Si", "Si", "Si", "Si", "Si", "Si", "Si", "Co", "Co", "Co", "Co", "Si", "Si", "Si", "Si", "Co", "Si", "Si", "Si", "Si", "Co", "Co", "Co", "Co", "S", "Cd", "S", "S", "S", "S", "S", "S", "Cd", "Cd", "Cd", "Cd", "Cd", "S", "S", "S", "S", "S", "S", "Cd", "Cd", "Cd", "Cd", "Cd", "Cd", "S", "S", "S", "S", "S", "S", "Cd", "Cd", "Cd", "Cd", "Cd", "Cd", "S", "S", "S", "S", "S", "S", "Cd", "Cd", "Cd", "Cd", "Cd", "Cd", "S", "S", "S", "S", "S", "S", "Cd", "Cd", "Cd", "Cd", "Cd", "Cd", "S", "S", "S", "S", "S", "S", "Cd", "Cd", "Cd", "Cd", "Cd", "Cd", "S", "S", "S", "S", "S", "S", "Cd", "Cd", "Cd", "Cd", "Cd", "Cd", "S", "S", "S", "S", "S", "S", "S", "Si", "Si", "Co", "Co", "Co", "Co", "Si", "Si", "Si", "Si", "Si", "Si", "Si", "Si", "Co", "Co", "Co", "Co", "Si", "Si", "Si", "Si", "Si", "Si", "Si", "Si", "Co", "Co", "Co", "Co", "Si", "Si", "Si", "Si", "Si", "Si", "Si", "Si", "Co", "Co", "Co", "Co", "Si", "Si", "Si", "Si", "Si", "Si", "Si", "Si", "Co", "Co", "Co", "Co", "Si", "Si", "Si", "Si", "Si", "Si", "Si", "Si"], "cartesian_positions_angstrom": [[-11.725, 4.544, -17.273], [-11.701, 0.87, -17.228], [-5.498, 2.688, -17.154], [-5.421, 6.307, -17.119], [-3.163, 6.346, -16.934], [-9.489, 4.54, -16.891], [-3.199, 2.7, -16.847], [-9.454, 0.91, -16.803], [-11.14, 2.72, -16.072], [-4.895, 0.978, -15.903], [-4.842, 4.403, -15.899], [-11.075, 6.314, -15.907], [-8.824, 6.275, -15.574], [-2.587, 4.558, -15.616], [-2.596, 0.862, -15.542], [-8.892, 2.81, -15.491], [-6.632, 6.267, -15.213], [-0.297, 0.823, -15.25], [-0.274, 4.542, -15.245], [-6.571, 2.669, -15.056], [-4.327, 6.339, -14.771], [-1.84, 2.74, -14.635], [-8.315, 0.891, -14.421], [-8.085, 4.539, -14.359], [-1.891, 6.261, -14.401], [-12.197, 2.647, -14.063], [-12.178, 6.296, -13.908], [-6.15, 0.729, -13.775], [-5.836, 4.559, -13.794], [-9.997, 2.32, -13.592], [-3.318, 1.125, -12.98], [-5.062, 6.376, -12.699], [-4.353, 3.269, -12.31], [-7.678, 4.53, -12.247], [-10.565, 6.395, -12.253], [-1.552, 6.37, -12.218], [-0.234, 2.8, -11.88], [-8.041, 7.155, -11.72], [-10.539, 4.041, -11.404], [-6.444, 2.31, -11.278], [-2.319, 4.153, -11.134], [-12.178, 0.549, -10.966], [-4.228, 0.023, -9.117], [-8.299, 7.186, -9.084], [-6.305, 3.507, -8.946], [-10.368, 3.62, -8.9], [-2.178, 3.708, -8.686], [-12.508, 0.058, -8.576], [-6.184, 5.994, -8.133], [-4.248, 2.293, -8.054], [-10.334, 6.03, -8.05], [-0.014, 2.565, -8.034], [-8.326, 2.316, -8.037], [-2.265, 6.184, -8.025], [-10.426, 6.019, -5.5], [-12.511, 2.408, -5.5], [-6.256, 6.019, -5.5], [-8.341, 2.408, -5.5], [-2.085, 6.019, -5.5], [-4.17, 2.408, -5.5], [-8.341, 0.0, -4.666], [-10.426, 3.612, -4.666], [-4.17, 0.0, -4.666], [-6.256, 3.612, -4.666], [0.0, 0.0, -4.666], [-2.085, 3.612, -4.666], [-8.341, 0.0, -2.112], [-10.426, 3.612, -2.112], [-4.17, 0.0, -2.112], [-6.256, 3.612, -2.112], [0.0, 0.0, -2.112], [-2.085, 3.612, -2.112], [-10.426, 6.019, -1.277], [-12.511, 2.408, -1.277], [-6.256, 6.019, -1.277], [-8.341, 2.408, -1.277], [-2.085, 6.019, -1.277], [-4.17, 2.408, -1.277], [-10.426, 6.019, 1.277], [-12.511, 2.408, 1.277], [-6.256, 6.019, 1.277], [-8.341, 2.408, 1.277], [-2.085, 6.019, 1.277], [-4.17, 2.408, 1.277], [-8.341, 0.0, 2.112], [-10.426, 3.612, 2.112], [-4.17, 0.0, 2.112], [-6.256, 3.612, 2.112], [0.0, 0.0, 2.112], [-2.085, 3.612, 2.112], [-8.341, 0.0, 4.666], [-10.426, 3.612, 4.666], [-4.17, 0.0, 4.666], [-6.256, 3.612, 4.666], [0.0, 0.0, 4.666], [-2.085, 3.612, 4.666], [-10.426, 6.019, 5.5], [-12.511, 2.408, 5.5], [-6.256, 6.019, 5.5], [-8.341, 2.408, 5.5], [-2.085, 6.019, 5.5], [-4.17, 2.408, 5.5], [-10.437, 5.918, 7.995], [-2.12, 6.023, 8.028], [-8.249, 2.361, 8.046], [-4.187, 2.439, 8.076], [-6.329, 6.104, 8.092], [-12.451, 2.355, 8.101], [-2.051, 3.616, 8.729], [-12.475, 7.132, 8.816], [-4.222, 0.079, 8.953], [-8.466, 7.184, 9.022], [-6.252, 3.686, 8.9], [-10.318, 3.465, 8.959], [-9.774, 1.123, 11.06], [-3.825, 6.011, 11.121], [-10.03, 4.843, 11.108], [-1.986, 2.594, 11.287], [-0.225, 6.578, 11.378], [-6.496, 4.265, 11.422], [-6.244, 1.053, 11.508], [-7.57, 2.606, 12.291], [-1.258, 0.917, 12.437], [-11.491, 0.87, 12.553], [-11.703, 4.813, 12.664], [-5.508, 6.372, 12.702], [-5.248, 2.765, 12.689], [-3.219, 6.341, 13.137], [-9.406, 4.614, 13.126], [-3.065, 2.819, 13.256], [-9.305, 0.918, 13.19], [-11.025, 2.813, 13.84], [-4.724, 0.945, 13.944], [-4.738, 4.588, 13.964], [-10.963, 6.394, 14.038], [-8.654, 2.791, 14.159], [-2.426, 0.889, 14.25], [-8.711, 6.367, 14.327], [-2.466, 4.642, 14.393], [-0.212, 4.606, 14.714], [-0.132, 0.985, 14.664], [-6.46, 6.386, 14.753], [-6.392, 2.782, 14.71], [-1.812, 2.76, 15.566], [-8.049, 0.984, 15.563], [-8.057, 4.559, 15.577], [-1.779, 6.396, 15.681], [-5.799, 0.992, 15.957], [-5.815, 4.562, 15.978], [-12.053, 2.77, 15.901], [-12.043, 6.428, 15.986], [-9.776, 6.394, 16.367], [-9.792, 2.785, 16.246], [-3.53, 0.965, 16.326], [-3.551, 4.592, 16.388], [-5.181, 2.773, 17.245], [-5.196, 6.393, 17.209], [-11.453, 4.574, 17.189], [-11.413, 1.006, 17.205], [-2.916, 2.769, 17.593], [-2.941, 6.401, 17.638], [-9.178, 4.56, 17.56], [-9.151, 1.007, 17.548], [-6.895, 0.989, 18.003], [-6.907, 4.576, 18.02], [-0.643, 2.79, 17.957], [-0.655, 6.395, 18.016], [-2.327, 4.582, 18.874], [-2.303, 0.982, 18.864], [-8.554, 6.396, 18.789], [-8.532, 2.784, 18.838], [-0.032, 4.581, 19.235], [-0.015, 0.999, 19.203], [-6.277, 6.393, 19.237], [-6.269, 2.784, 19.293], [-4.006, 2.767, 19.646], [-4.023, 6.393, 19.67], [-10.27, 4.576, 19.598], [-10.274, 0.994, 19.562], [-11.937, 6.401, 20.467], [-11.923, 2.785, 20.493], [-5.661, 0.956, 20.489], [-5.703, 4.604, 20.558]]}}, {"contact_face": "(311)", "contact_strains_percent": [0.4, -3.9], "area_angstrom2": 90.4, "formula": "Cd42Co31S50Si57", "electron_barrier_eV": 0.72, "hole_barrier_eV": 1.44, "interface_energy_J_per_m2": 1.55, "rough_electron_barrier_at_the_opposite_face_eV": 0.05, "k_mesh": [4, 4, 1], "largest_force_eV_per_angstrom": 0.083, "relaxation_settled": true, "thickest_mixed_layer_angstrom": 0.3, "contact_atoms": 88, "contact_atoms_over_3.6_angstrom_from_the_semiconductors": 58, "structure_from_the_learned_potential": {"lattice_angstrom": [[-8.341, 0.0, 0.0], [2.085, -10.835, 0.0], [2.618, 4.18, 37.815]], "species": ["Co", "Co", "Co", "Co", "Si", "Si", "Si", "Si", "Si", "Si", "Si", "Si", "Co", "Co", "Co", "Co", "Si", "Si", "Si", "Si", "Si", "Si", "Si", "Si", "Co", "Co", "Co", "S", "S", "S", "S", "S", "S", "S", "Cd", "Cd", "Cd", "Cd", "Cd", "Cd", "S", "S", "S", "S", "S", "S", "Cd", "Cd", "Cd", "Cd", "Cd", "Cd", "S", "S", "S", "S", "S", "S", "Cd", "Cd", "Cd", "Cd", "Cd", "Cd", "S", "S", "S", "S", "S", "S", "Cd", "Cd", "Cd", "Cd", "Cd", "Cd", "S", "S", "S", "S", "S", "S", "Cd", "Cd", "Cd", "Cd", "Cd", "Cd", "S", "S", "S", "S", "S", "S", "Cd", "Cd", "Cd", "Cd", "Cd", "Cd", "S", "S", "S", "S", "S", "S", "Cd", "Cd", "Cd", "Cd", "Cd", "Cd", "S", "S", "S", "S", "Si", "S", "S", "S", "Co", "Co", "Co", "Co", "Si", "Si", "Si", "Si", "Si", "Si", "Si", "Si", "Co", "Co", "Co", "Co", "Si", "Si", "Si", "Si", "Si", "Si", "Si", "Si", "Co", "Co", "Co", "Co", "Si", "Si", "Si", "Si", "Si", "Si", "Si", "Si", "Co", "Co", "Co", "Co", "Si", "Si", "Si", "Si", "Si", "Si", "Si", "Si", "Co", "Co", "Co", "Co", "Si", "Si", "Si", "Si", "Si", "Si", "Si", "Si"], "cartesian_positions_angstrom": [[-0.329, -7.585, -17.422], [-2.944, -4.887, -17.424], [-6.077, -10.333, -17.422], [-5.572, -2.147, -17.402], [-4.597, -6.346, -16.98], [-7.201, -3.647, -16.943], [-1.941, -9.087, -16.892], [-1.455, -0.963, -16.84], [-4.678, -3.908, -16.273], [-7.25, -1.192, -16.197], [0.596, -9.339, -16.168], [-1.996, -6.599, -16.165], [-3.66, -8.064, -15.759], [-3.146, 0.019, -15.658], [-6.317, -5.354, -15.678], [-0.627, -2.718, -15.614], [-2.231, -4.213, -15.396], [0.469, -6.957, -15.401], [-5.238, -9.655, -15.339], [-4.749, -1.551, -15.316], [-5.388, -7.151, -14.759], [-2.755, -9.75, -14.526], [0.403, -4.419, -14.5], [-2.433, -1.777, -14.486], [-3.964, -3.49, -14.225], [1.436, -8.608, -14.205], [-6.377, -0.589, -14.157], [-7.779, -2.213, -13.888], [-2.186, -8.586, -12.46], [-4.158, -4.713, -12.372], [0.012, -4.859, -12.311], [-2.091, -1.248, -12.262], [-6.35, -8.501, -12.09], [-6.003, -1.013, -11.991], [-0.157, -7.301, -11.563], [-4.169, -7.226, -11.551], [-6.217, -3.506, -11.426], [-8.277, -0.112, -11.397], [-2.071, -3.651, -11.383], [-1.864, -10.718, -11.134], [-0.047, -7.221, -8.988], [-4.195, -7.205, -8.984], [-6.271, -3.62, -8.89], [-2.078, -3.645, -8.871], [-0.001, -0.0, -8.856], [-2.03, -10.81, -8.676], [-6.292, -8.4, -8.07], [-6.26, -1.214, -8.04], [-4.192, -4.83, -8.042], [0.009, -4.856, -8.035], [-2.121, -8.34, -8.022], [-2.023, -1.253, -8.007], [-6.256, -8.427, -5.5], [0.0, -4.816, -5.5], [-2.085, -8.427, -5.5], [-4.17, -4.816, -5.5], [-6.256, -1.204, -5.5], [-2.085, -1.204, -5.5], [-4.17, -7.223, -4.666], [-6.256, -3.612, -4.666], [0.0, -7.223, -4.666], [-2.085, -3.612, -4.666], [-2.085, -10.835, -4.666], [0.0, 0.0, -4.666], [-4.17, -7.223, -2.112], [-6.256, -3.612, -2.112], [0.0, -7.223, -2.112], [-2.085, -3.612, -2.112], [-2.085, -10.835, -2.112], [0.0, 0.0, -2.112], [-6.256, -8.427, -1.277], [0.0, -4.816, -1.277], [-2.085, -8.427, -1.277], [-4.17, -4.816, -1.277], [-6.256, -1.204, -1.277], [-2.085, -1.204, -1.277], [-6.256, -8.427, 1.277], [0.0, -4.816, 1.277], [-2.085, -8.427, 1.277], [-4.17, -4.816, 1.277], [-6.256, -1.204, 1.277], [-2.085, -1.204, 1.277], [-4.17, -7.223, 2.112], [-6.256, -3.612, 2.112], [0.0, -7.223, 2.112], [-2.085, -3.612, 2.112], [-2.085, -10.835, 2.112], [0.0, 0.0, 2.112], [-4.17, -7.223, 4.666], [-6.256, -3.612, 4.666], [0.0, -7.223, 4.666], [-2.085, -3.612, 4.666], [-2.085, -10.835, 4.666], [0.0, 0.0, 4.666], [-6.256, -8.427, 5.5], [0.0, -4.816, 5.5], [-2.085, -8.427, 5.5], [-4.17, -4.816, 5.5], [-6.256, -1.204, 5.5], [-2.085, -1.204, 5.5], [-6.303, -1.214, 7.993], [-6.185, -8.425, 7.993], [-4.179, -4.865, 8.039], [0.162, -4.793, 8.073], [-2.099, -1.249, 8.089], [-2.116, -8.477, 8.157], [0.034, -7.256, 8.634], [-0.036, 0.003, 8.752], [-2.028, -3.705, 8.733], [-4.218, -0.118, 8.968], [-6.12, -3.546, 9.063], [-4.144, -7.219, 9.155], [-4.842, -2.068, 10.912], [-2.308, -4.887, 11.042], [-5.372, -10.184, 11.068], [0.903, -7.203, 11.231], [-5.144, -6.95, 11.535], [0.704, -4.136, 11.755], [-2.326, -9.667, 11.757], [-1.84, -1.583, 11.834], [-6.078, -0.662, 12.282], [-3.428, -3.278, 12.286], [-0.733, -5.99, 12.301], [1.732, -8.9, 12.381], [-2.367, -7.657, 12.706], [-4.982, -4.891, 12.705], [-7.629, -2.219, 12.796], [0.2, -10.438, 12.814], [-2.542, -5.133, 13.461], [-5.13, -2.422, 13.493], [0.076, -7.867, 13.559], [-5.66, -10.597, 13.563], [-4.15, -6.779, 13.733], [-6.724, -4.035, 13.842], [-1.51, -9.478, 13.852], [-0.984, -1.373, 13.928], [-5.794, -8.223, 14.388], [-5.288, -0.096, 14.407], [-2.689, -2.81, 14.419], [-0.048, -5.508, 14.438], [-5.82, -5.751, 15.024], [-3.235, -8.448, 15.025], [-2.718, -0.344, 15.12], [-0.107, -3.07, 15.125], [-1.776, -4.561, 15.565], [-4.38, -1.824, 15.581], [0.874, -7.228, 15.608], [-4.87, -9.929, 15.607], [-6.015, -3.346, 15.929], [-3.422, -6.062, 15.891], [-0.263, -0.626, 15.97], [-0.788, -8.756, 15.935], [-0.858, -6.285, 16.79], [-6.579, -8.976, 16.805], [-3.482, -3.582, 16.765], [-6.076, -0.859, 16.787], [0.105, -10.482, 17.158], [-7.715, -2.38, 17.15], [-2.521, -7.796, 17.09], [-5.126, -5.104, 17.105], [-6.752, -6.583, 17.693], [-4.148, -9.277, 17.681], [-1.02, -3.872, 17.636], [-3.625, -1.149, 17.639], [-1.603, -9.503, 18.347], [-1.08, -1.396, 18.343], [-4.192, -6.804, 18.322], [-6.799, -4.105, 18.342], [-2.73, -2.898, 18.82], [-0.102, -5.59, 18.863], [-5.318, -0.171, 18.857], [-5.821, -8.288, 18.903], [0.851, -9.786, 19.216], [-6.968, -1.686, 19.213], [-1.759, -7.088, 19.176], [-4.367, -4.409, 19.208], [-4.406, -1.905, 20.045], [-1.804, -4.622, 20.055], [-4.933, -10.032, 20.08], [0.809, -7.314, 20.099]]}, "structure_relaxed_in_r2scan": {"lattice_angstrom": [[-8.341, 0.0, 0.0], [2.085, -10.835, 0.0], [2.641, 4.197, 37.825]], "species": ["Co", "Co", "Co", "Co", "Si", "Si", "Si", "Si", "Si", "Si", "Si", "Si", "Co", "Co", "Co", "Co", "Si", "Si", "Si", "Si", "Si", "Si", "Si", "Si", "Co", "Co", "Co", "S", "S", "S", "S", "S", "S", "S", "Cd", "Cd", "Cd", "Cd", "Cd", "Cd", "S", "S", "S", "S", "S", "S", "Cd", "Cd", "Cd", "Cd", "Cd", "Cd", "S", "S", "S", "S", "S", "S", "Cd", "Cd", "Cd", "Cd", "Cd", "Cd", "S", "S", "S", "S", "S", "S", "Cd", "Cd", "Cd", "Cd", "Cd", "Cd", "S", "S", "S", "S", "S", "S", "Cd", "Cd", "Cd", "Cd", "Cd", "Cd", "S", "S", "S", "S", "S", "S", "Cd", "Cd", "Cd", "Cd", "Cd", "Cd", "S", "S", "S", "S", "S", "S", "Cd", "Cd", "Cd", "Cd", "Cd", "Cd", "S", "S", "S", "S", "Si", "S", "S", "S", "Co", "Co", "Co", "Co", "Si", "Si", "Si", "Si", "Si", "Si", "Si", "Si", "Co", "Co", "Co", "Co", "Si", "Si", "Si", "Si", "Si", "Si", "Si", "Si", "Co", "Co", "Co", "Co", "Si", "Si", "Si", "Si", "Si", "Si", "Si", "Si", "Co", "Co", "Co", "Co", "Si", "Si", "Si", "Si", "Si", "Si", "Si", "Si", "Co", "Co", "Co", "Co", "Si", "Si", "Si", "Si", "Si", "Si", "Si", "Si"], "cartesian_positions_angstrom": [[-0.357, -7.609, -17.443], [-2.982, -4.912, -17.404], [-6.112, -10.364, -17.423], [-5.612, -2.188, -17.426], [-4.638, -6.368, -17.031], [-7.249, -3.665, -16.975], [-1.981, -9.1, -16.966], [-1.496, -0.978, -16.89], [-4.72, -3.93, -16.25], [-7.266, -1.2, -16.208], [0.56, -9.359, -16.148], [-2.006, -6.63, -16.13], [-3.671, -8.073, -15.828], [-3.183, 0.013, -15.718], [-6.359, -5.381, -15.721], [-0.652, -2.717, -15.636], [-2.26, -4.193, -15.412], [0.454, -6.982, -15.446], [-5.233, -9.656, -15.392], [-4.768, -1.538, -15.399], [-5.379, -7.155, -14.801], [-2.76, -9.736, -14.564], [0.459, -4.375, -14.503], [-2.468, -1.747, -14.5], [-3.971, -3.455, -14.214], [1.451, -8.6, -14.192], [-6.364, -0.582, -14.164], [-7.798, -2.179, -13.93], [-2.178, -8.562, -12.489], [-4.116, -4.718, -12.344], [0.048, -4.843, -12.304], [-2.067, -1.254, -12.258], [-6.321, -8.506, -12.081], [-5.976, -1.024, -11.968], [-0.136, -7.298, -11.602], [-4.156, -7.211, -11.577], [-6.175, -3.52, -11.42], [-8.252, -0.105, -11.387], [-2.052, -3.647, -11.361], [-1.837, -10.689, -11.175], [-0.032, -7.212, -9.002], [-4.182, -7.209, -8.985], [-6.252, -3.615, -8.876], [-2.064, -3.633, -8.843], [0.019, -0.001, -8.84], [-2.012, -10.794, -8.697], [-6.281, -8.392, -8.079], [-6.227, -1.203, -8.046], [-4.175, -4.837, -8.048], [0.025, -4.852, -8.041], [-2.102, -8.334, -8.03], [-2.019, -1.234, -8.01], [-6.256, -8.427, -5.5], [0.0, -4.816, -5.5], [-2.085, -8.427, -5.5], [-4.17, -4.816, -5.5], [-6.256, -1.204, -5.5], [-2.085, -1.204, -5.5], [-4.17, -7.223, -4.666], [-6.256, -3.612, -4.666], [0.0, -7.223, -4.666], [-2.085, -3.612, -4.666], [-2.085, -10.835, -4.666], [0.0, 0.0, -4.666], [-4.17, -7.223, -2.112], [-6.256, -3.612, -2.112], [0.0, -7.223, -2.112], [-2.085, -3.612, -2.112], [-2.085, -10.835, -2.112], [0.0, 0.0, -2.112], [-6.256, -8.427, -1.277], [0.0, -4.816, -1.277], [-2.085, -8.427, -1.277], [-4.17, -4.816, -1.277], [-6.256, -1.204, -1.277], [-2.085, -1.204, -1.277], [-6.256, -8.427, 1.277], [0.0, -4.816, 1.277], [-2.085, -8.427, 1.277], [-4.17, -4.816, 1.277], [-6.256, -1.204, 1.277], [-2.085, -1.204, 1.277], [-4.17, -7.223, 2.112], [-6.256, -3.612, 2.112], [0.0, -7.223, 2.112], [-2.085, -3.612, 2.112], [-2.085, -10.835, 2.112], [0.0, 0.0, 2.112], [-4.17, -7.223, 4.666], [-6.256, -3.612, 4.666], [0.0, -7.223, 4.666], [-2.085, -3.612, 4.666], [-2.085, -10.835, 4.666], [0.0, 0.0, 4.666], [-6.256, -8.427, 5.5], [0.0, -4.816, 5.5], [-2.085, -8.427, 5.5], [-4.17, -4.816, 5.5], [-6.256, -1.204, 5.5], [-2.085, -1.204, 5.5], [-6.316, -1.196, 7.983], [-6.234, -8.411, 7.99], [-4.161, -4.858, 8.046], [0.147, -4.777, 8.075], [-2.141, -1.226, 8.084], [-2.141, -8.473, 8.138], [-0.01, -7.241, 8.654], [-0.064, 0.0, 8.766], [-2.027, -3.665, 8.758], [-4.252, -0.095, 9.046], [-6.112, -3.535, 9.07], [-4.185, -7.224, 9.159], [-4.866, -2.062, 10.89], [-2.283, -4.888, 11.082], [-5.348, -10.215, 11.041], [0.914, -7.235, 11.272], [-5.111, -7.012, 11.574], [0.759, -4.172, 11.76], [-2.298, -9.608, 11.721], [-1.849, -1.613, 11.855], [-6.105, -0.706, 12.278], [-3.492, -3.291, 12.235], [-0.701, -6.008, 12.232], [1.761, -8.935, 12.342], [-2.326, -7.649, 12.699], [-5.009, -4.903, 12.716], [-7.609, -2.239, 12.809], [0.214, -10.457, 12.809], [-2.56, -5.147, 13.429], [-5.134, -2.422, 13.517], [0.09, -7.898, 13.534], [-5.643, -10.613, 13.572], [-4.138, -6.779, 13.731], [-6.72, -4.044, 13.881], [-1.495, -9.489, 13.856], [-0.974, -1.385, 13.938], [-5.787, -8.23, 14.348], [-5.285, -0.095, 14.366], [-2.696, -2.804, 14.356], [-0.041, -5.518, 14.384], [-5.818, -5.764, 15.057], [-3.215, -8.454, 15.02], [-2.703, -0.344, 15.125], [-0.094, -3.075, 15.138], [-1.766, -4.565, 15.498], [-4.361, -1.82, 15.578], [0.867, -7.236, 15.56], [-4.856, -9.913, 15.601], [-6.011, -3.335, 15.935], [-3.427, -6.056, 15.883], [-0.256, -0.614, 15.962], [-0.79, -8.766, 15.93], [-0.865, -6.29, 16.738], [-6.581, -8.968, 16.773], [-3.457, -3.586, 16.716], [-6.066, -0.852, 16.759], [0.127, -10.478, 17.172], [-7.702, -2.357, 17.164], [-2.527, -7.789, 17.089], [-5.103, -5.078, 17.127], [-6.744, -6.569, 17.632], [-4.15, -9.275, 17.669], [-1.02, -3.861, 17.578], [-3.617, -1.136, 17.624], [-1.604, -9.508, 18.327], [-1.08, -1.4, 18.353], [-4.2, -6.802, 18.32], [-6.812, -4.113, 18.341], [-2.735, -2.908, 18.785], [-0.124, -5.601, 18.799], [-5.327, -0.171, 18.841], [-5.841, -8.283, 18.87], [0.848, -9.795, 19.232], [-6.978, -1.681, 19.235], [-1.768, -7.1, 19.174], [-4.368, -4.416, 19.223], [-4.409, -1.91, 20.014], [-1.813, -4.64, 20.006], [-4.948, -10.03, 20.06], [0.784, -7.311, 20.056]]}}, {"contact_face": "(110)", "contact_strains_percent": [-1.9, -3.9], "area_angstrom2": 75.3, "formula": "Cd34Co29S39Si54", "electron_barrier_eV": 0.23, "hole_barrier_eV": 1.93, "interface_energy_J_per_m2": 1.47, "rough_electron_barrier_at_the_opposite_face_eV": 0.6, "k_mesh": [4, 4, 1], "largest_force_eV_per_angstrom": 0.103, "relaxation_settled": true, "thickest_mixed_layer_angstrom": 0.0, "contact_atoms": 83, "contact_atoms_over_3.6_angstrom_from_the_semiconductors": 56, "structure_from_the_learned_potential": {"lattice_angstrom": [[0.0, 7.223, 0.0], [-10.426, -3.612, 0.0], [1.26, 3.291, 37.837]], "species": ["Si", "Si", "Co", "Si", "Si", "Co", "Si", "Si", "Si", "Si", "Co", "Co", "Si", "Si", "Si", "Co", "Si", "Si", "Si", "Si", "Si", "Co", "Co", "Co", "Co", "S", "S", "S", "Cd", "Cd", "Cd", "Cd", "S", "S", "S", "S", "S", "Cd", "Cd", "Cd", "Cd", "Cd", "S", "S", "S", "S", "S", "Cd", "Cd", "Cd", "Cd", "Cd", "S", "S", "S", "S", "S", "Cd", "Cd", "Cd", "Cd", "Cd", "S", "S", "S", "S", "S", "Cd", "Cd", "Cd", "Cd", "Cd", "S", "S", "S", "S", "S", "Cd", "Cd", "Cd", "Cd", "Cd", "S", "S", "S", "S", "S", "Cd", "Cd", "Cd", "Cd", "Cd", "S", "S", "S", "S", "S", "S", "Co", "Si", "Si", "Co", "Si", "Si", "Co", "Si", "Si", "Co", "Co", "Co", "Si", "Si", "Co", "Co", "Si", "Si", "Si", "Si", "Si", "Si", "Co", "Co", "Co", "Co", "Si", "Si", "Si", "Si", "Si", "Si", "Si", "Si", "Co", "Co", "Co", "Co", "Si", "Si", "Si", "Si", "Si", "Si", "Si", "Si", "Co", "Co", "Co", "Co", "Si", "Si", "Si", "Si", "Si", "Si", "Si", "Si"], "cartesian_positions_angstrom": [[-0.243, 6.912, -15.576], [-3.052, -0.278, -15.549], [-6.838, 1.532, -15.571], [-0.303, 3.318, -15.503], [-8.187, -0.258, -15.504], [-1.668, 5.147, -15.492], [-8.196, 3.32, -15.488], [-5.479, 3.304, -15.475], [-5.516, -0.284, -15.478], [-2.974, 3.31, -15.458], [-1.621, 1.49, -15.431], [-6.846, -2.107, -15.403], [-0.283, 5.1, -13.721], [-8.182, -2.083, -13.648], [-8.069, 1.509, -13.654], [-1.636, -0.321, -13.621], [-5.623, 1.55, -13.633], [-2.988, 5.092, -13.621], [-5.537, 5.097, -13.604], [-2.984, 1.527, -13.604], [-0.318, 1.547, -13.593], [-4.244, -0.251, -13.572], [-9.491, 3.286, -13.549], [-9.421, -0.252, -13.518], [-4.231, 3.302, -13.394], [-8.206, 3.948, -11.807], [-5.49, -0.902, -11.81], [-0.317, 2.802, -11.778], [-7.931, -0.149, -11.351], [-5.746, 3.249, -11.278], [-2.798, 3.521, -11.251], [-0.654, -0.209, -11.224], [-4.143, 0.054, -9.058], [-8.283, -0.006, -8.893], [-2.147, 3.648, -8.849], [-6.2, 3.6, -8.839], [-0.07, 7.186, -8.837], [-0.005, 2.428, -8.096], [-8.324, 2.417, -8.066], [-6.092, -1.147, -8.056], [-2.25, 6.077, -8.006], [-4.16, 2.288, -7.992], [-10.426, -1.204, -5.5], [-6.256, -1.204, -5.5], [-8.341, 2.408, -5.5], [-2.085, 6.019, -5.5], [-4.17, 2.408, -5.5], [-8.341, 0.0, -4.666], [-4.17, 0.0, -4.666], [-6.256, 3.612, -4.666], [0.0, 0.0, -4.666], [-2.085, 3.612, -4.666], [-8.341, 0.0, -2.112], [-4.17, 0.0, -2.112], [-6.256, 3.612, -2.112], [0.0, 0.0, -2.112], [-2.085, 3.612, -2.112], [-10.426, -1.204, -1.277], [-6.256, -1.204, -1.277], [-8.341, 2.408, -1.277], [-2.085, 6.019, -1.277], [-4.17, 2.408, -1.277], [-10.426, -1.204, 1.277], [-6.256, -1.204, 1.277], [-8.341, 2.408, 1.277], [-2.085, 6.019, 1.277], [-4.17, 2.408, 1.277], [-8.341, 0.0, 2.112], [-4.17, 0.0, 2.112], [-6.256, 3.612, 2.112], [0.0, 0.0, 2.112], [-2.085, 3.612, 2.112], [-8.341, 0.0, 4.666], [-4.17, 0.0, 4.666], [-6.256, 3.612, 4.666], [0.0, 0.0, 4.666], [-2.085, 3.612, 4.666], [-10.426, -1.204, 5.5], [-6.256, -1.204, 5.5], [-8.341, 2.408, 5.5], [-2.085, 6.019, 5.5], [-4.17, 2.408, 5.5], [-6.291, -1.211, 8.029], [-2.022, 6.094, 8.038], [-0.093, 2.459, 8.083], [-8.4, 2.346, 8.076], [-4.151, 2.422, 8.1], [-6.299, 3.588, 8.694], [-4.172, -0.012, 8.778], [-2.159, 3.744, 9.034], [-8.399, -0.063, 8.891], [-10.398, 3.678, 8.926], [-3.959, 5.511, 10.866], [-0.409, 4.484, 11.094], [-2.733, 1.357, 11.303], [-6.516, 3.054, 11.299], [-7.312, -0.566, 11.399], [-9.77, -3.008, 11.442], [-2.923, -0.626, 12.59], [-1.124, 0.86, 12.627], [-6.875, 1.283, 12.702], [-8.362, 3.015, 12.751], [-6.856, 4.732, 12.806], [-9.492, 0.981, 12.87], [-8.797, -1.416, 12.868], [-1.691, 4.71, 12.874], [-4.157, 4.656, 12.833], [-2.959, 2.794, 12.942], [-5.569, 4.82, 14.53], [-5.676, 1.11, 14.549], [-4.182, -0.58, 14.564], [-1.706, -0.57, 14.617], [-0.366, 1.267, 14.634], [-0.396, 4.825, 14.7], [-7.046, -0.677, 14.676], [-6.958, 2.984, 14.673], [-9.484, 3.036, 14.708], [-4.294, 2.921, 14.728], [-1.751, 3.022, 14.791], [-9.515, -0.587, 14.832], [-8.171, 3.007, 16.593], [-2.97, -0.601, 16.537], [-8.188, -0.6, 16.628], [-3.036, 2.984, 16.64], [-6.845, 1.187, 16.566], [-1.659, 4.799, 16.626], [-6.836, -2.409, 16.549], [-1.632, 1.2, 16.575], [-4.363, 1.158, 16.541], [-9.543, 1.222, 16.623], [-4.326, 4.825, 16.515], [-9.534, -2.421, 16.611], [-0.38, 1.194, 18.499], [-5.584, 1.18, 18.504], [-0.385, 4.807, 18.534], [-5.576, 4.814, 18.44], [-9.451, 3.001, 18.514], [-4.225, -0.609, 18.498], [-9.462, -0.607, 18.524], [-4.265, 2.993, 18.532], [-6.918, 2.997, 18.513], [-1.728, -0.607, 18.498], [-6.926, -0.612, 18.515], [-1.733, 2.998, 18.52], [-3.008, 2.998, 20.436], [-8.196, 2.999, 20.447], [-2.971, -0.611, 20.461], [-8.174, -0.611, 20.423], [-1.644, 1.197, 20.4], [-6.839, 1.196, 20.433], [-1.638, 4.802, 20.44], [-6.841, -2.419, 20.368], [-9.543, -2.417, 20.41], [-4.333, 1.187, 20.437], [-9.538, 1.194, 20.431], [-4.322, 4.816, 20.368]]}, "structure_relaxed_in_r2scan": {"lattice_angstrom": [[0.0, 7.223, 0.0], [-10.426, -3.612, 0.0], [1.251, 3.29, 37.866]], "species": ["Si", "Si", "Co", "Si", "Si", "Co", "Si", "Si", "Si", "Si", "Co", "Co", "Si", "Si", "Si", "Co", "Si", "Si", "Si", "Si", "Si", "Co", "Co", "Co", "Co", "S", "S", "S", "Cd", "Cd", "Cd", "Cd", "S", "S", "S", "S", "S", "Cd", "Cd", "Cd", "Cd", "Cd", "S", "S", "S", "S", "S", "Cd", "Cd", "Cd", "Cd", "Cd", "S", "S", "S", "S", "S", "Cd", "Cd", "Cd", "Cd", "Cd", "S", "S", "S", "S", "S", "Cd", "Cd", "Cd", "Cd", "Cd", "S", "S", "S", "S", "S", "Cd", "Cd", "Cd", "Cd", "Cd", "S", "S", "S", "S", "S", "Cd", "Cd", "Cd", "Cd", "Cd", "S", "S", "S", "S", "S", "S", "Co", "Si", "Si", "Co", "Si", "Si", "Co", "Si", "Si", "Co", "Co", "Co", "Si", "Si", "Co", "Co", "Si", "Si", "Si", "Si", "Si", "Si", "Co", "Co", "Co", "Co", "Si", "Si", "Si", "Si", "Si", "Si", "Si", "Si", "Co", "Co", "Co", "Co", "Si", "Si", "Si", "Si", "Si", "Si", "Si", "Si", "Co", "Co", "Co", "Co", "Si", "Si", "Si", "Si", "Si", "Si", "Si", "Si"], "cartesian_positions_angstrom": [[-0.254, 6.916, -15.58], [-3.038, -0.274, -15.55], [-6.846, 1.526, -15.575], [-0.299, 3.321, -15.527], [-8.199, -0.269, -15.521], [-1.667, 5.142, -15.495], [-8.206, 3.314, -15.516], [-5.477, 3.304, -15.503], [-5.502, -0.28, -15.504], [-2.981, 3.301, -15.482], [-1.616, 1.491, -15.432], [-6.843, -2.105, -15.428], [-0.298, 5.108, -13.732], [-8.17, -2.085, -13.656], [-8.065, 1.503, -13.683], [-1.628, -0.334, -13.581], [-5.625, 1.55, -13.671], [-3.005, 5.103, -13.656], [-5.548, 5.101, -13.624], [-2.963, 1.523, -13.62], [-0.315, 1.536, -13.597], [-4.272, -0.238, -13.564], [-9.453, 3.273, -13.56], [-9.44, -0.242, -13.528], [-4.237, 3.298, -13.437], [-8.219, 3.98, -11.774], [-5.457, -0.948, -11.773], [-0.32, 2.789, -11.758], [-7.889, -0.151, -11.393], [-5.746, 3.3, -11.302], [-2.788, 3.533, -11.289], [-0.674, -0.19, -11.23], [-4.146, 0.051, -9.018], [-8.292, -0.007, -8.911], [-2.154, 3.642, -8.85], [-6.203, 3.594, -8.824], [-0.073, 7.179, -8.83], [-0.01, 2.431, -8.118], [-8.324, 2.41, -8.078], [-6.118, -1.156, -8.072], [-2.241, 6.062, -8.012], [-4.164, 2.302, -7.998], [-10.426, -1.204, -5.5], [-6.256, -1.204, -5.5], [-8.341, 2.408, -5.5], [-2.085, 6.019, -5.5], [-4.17, 2.408, -5.5], [-8.341, 0.0, -4.666], [-4.17, 0.0, -4.666], [-6.256, 3.612, -4.666], [0.0, 0.0, -4.666], [-2.085, 3.612, -4.666], [-8.341, 0.0, -2.112], [-4.17, 0.0, -2.112], [-6.256, 3.612, -2.112], [0.0, 0.0, -2.112], [-2.085, 3.612, -2.112], [-10.426, -1.204, -1.277], [-6.256, -1.204, -1.277], [-8.341, 2.408, -1.277], [-2.085, 6.019, -1.277], [-4.17, 2.408, -1.277], [-10.426, -1.204, 1.277], [-6.256, -1.204, 1.277], [-8.341, 2.408, 1.277], [-2.085, 6.019, 1.277], [-4.17, 2.408, 1.277], [-8.341, 0.0, 2.112], [-4.17, 0.0, 2.112], [-6.256, 3.612, 2.112], [0.0, 0.0, 2.112], [-2.085, 3.612, 2.112], [-8.341, 0.0, 4.666], [-4.17, 0.0, 4.666], [-6.256, 3.612, 4.666], [0.0, 0.0, 4.666], [-2.085, 3.612, 4.666], [-10.426, -1.204, 5.5], [-6.256, -1.204, 5.5], [-8.341, 2.408, 5.5], [-2.085, 6.019, 5.5], [-4.17, 2.408, 5.5], [-6.286, -1.19, 8.013], [-2.024, 6.077, 8.023], [-0.079, 2.453, 8.075], [-8.396, 2.363, 8.06], [-4.152, 2.426, 8.082], [-6.295, 3.614, 8.718], [-4.154, -0.005, 8.814], [-2.153, 3.729, 9.065], [-8.402, -0.042, 8.913], [-10.416, 3.666, 8.962], [-3.942, 5.478, 10.849], [-0.421, 4.51, 11.091], [-2.713, 1.338, 11.263], [-6.478, 3.04, 11.264], [-7.29, -0.574, 11.37], [-9.774, -3.033, 11.457], [-2.945, -0.634, 12.567], [-1.135, 0.849, 12.616], [-6.871, 1.254, 12.706], [-8.307, 2.973, 12.743], [-6.846, 4.713, 12.78], [-9.49, 0.958, 12.864], [-8.793, -1.398, 12.887], [-1.694, 4.711, 12.875], [-4.144, 4.587, 12.805], [-2.897, 2.758, 12.988], [-5.557, 4.827, 14.514], [-5.673, 1.1, 14.555], [-4.166, -0.575, 14.581], [-1.719, -0.575, 14.61], [-0.405, 1.272, 14.632], [-0.374, 4.843, 14.699], [-7.059, -0.69, 14.664], [-6.956, 2.981, 14.656], [-9.464, 3.075, 14.669], [-4.299, 2.91, 14.731], [-1.74, 3.052, 14.831], [-9.526, -0.593, 14.842], [-8.173, 3.015, 16.56], [-2.977, -0.6, 16.534], [-8.198, -0.618, 16.63], [-3.036, 3.001, 16.646], [-6.849, 1.177, 16.568], [-1.65, 4.815, 16.634], [-6.822, -2.409, 16.521], [-1.645, 1.201, 16.604], [-4.371, 1.167, 16.563], [-9.546, 1.222, 16.639], [-4.34, 4.826, 16.505], [-9.563, -2.429, 16.615], [-0.385, 1.189, 18.517], [-5.601, 1.187, 18.521], [-0.388, 4.813, 18.552], [-5.587, 4.81, 18.447], [-9.457, 3.001, 18.508], [-4.238, -0.604, 18.498], [-9.468, -0.615, 18.527], [-4.277, 2.989, 18.538], [-6.934, 2.996, 18.517], [-1.741, -0.602, 18.5], [-6.933, -0.612, 18.517], [-1.736, 2.999, 18.534], [-3.013, 2.999, 20.441], [-8.211, 2.999, 20.448], [-2.976, -0.617, 20.451], [-8.19, -0.602, 20.42], [-1.654, 1.194, 20.411], [-6.848, 1.196, 20.452], [-1.646, 4.8, 20.458], [-6.861, -2.421, 20.38], [-9.55, -2.415, 20.425], [-4.34, 1.184, 20.451], [-9.549, 1.2, 20.446], [-4.334, 4.813, 20.383]]}}], "notes_on_the_results": {"notes": ["in cells 1, 2, 3 and 4 the two interfaces together are rich in the semiconductor's anions, as the search could choose among a face's endings and add atoms; a real contact with fewer to draw on could have another barrier", "the search could add or remove atoms at the chemical potentials given, as if from a reservoir, and the interface energy includes what that gained; had the two crystals been their only source, with pure elements left over, the same cells would give 2.23 J/m², or less if those elements reacted in turn", "the calculated gap is 0.2 to 0.4 eV narrower than the measured one"]}, "run_times": ["structure search with the learned potential PET-MAD, 5 runs (100 to 230 atoms): 643 to 898 s each on 16 vCPUs (AMD EPYC, Intel Xeon).", "r²SCAN relaxation in our DFT code, 4 runs (156 to 230 atoms): 131 to 395 s each on 16 vCPUs (AMD EPYC).", "r²SCAN single point in our DFT code (230 atoms): 1,805 s on 60 vCPUs (Intel Xeon).", "r²SCAN single point in our DFT code, 3 runs (156 to 183 atoms): 291 to 494 s each on 16 vCPUs (AMD EPYC)."]}